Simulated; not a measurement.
{"formula": "Cd2Sn2AsP3", "space_group": "C2", "property": "point defect", "of": {"defect": "V on Sn's site"}, "method": {"name": "HSE06 supercell at one k-point, with the atoms held where r²SCAN+rVV10 left them after a search in PBEsol, and corrected for its size", "program": "VASP 6.6.1, with our DFT code for the band gap and the permittivities, and pydefect 0.10.1 for the correction", "known_error": "Twelve levels of V to Ni in five semiconductors, none an oxide or halide, lay 0.2 eV too near the valence band on average and up to 0.75."}, "notes": ["Charges from +1 to −3 were calculated, in a supercell of 48 atoms whose images lie 11.1 Å apart. There, at one mean-value k-point, away from Γ, VASP relaxed 27 defect structures with PBEsol, and then, with r²SCAN+rVV10, the best at each charge that the defect held. A relaxation stops, often at its first step in the second functional, once it is predicted to gain under 4 meV more in the first or 8 meV in the second, and that gain is counted. One that runs out of steps may have up to 50 meV left. The size correction (after Kumagai and Oba) uses a static permittivity of 13.9 to 14.3 by axis.", "Where V has a partly filled d or f shell, its levels are less sure, since its structures and spins come from semilocal functionals, and a hybrid too can misplace such a shell.", "Only the nearest neighbours are listed, so longer bonds may be left out."], "caution": "The crystal's structure or ground state is in some doubt; see the notes after the results.", "values": {"host_band_gap_eV": 0.97, "stable_charges": [0, -1], "transition_levels": [{"charges": "0/-1", "above_valence_band_eV": 0.37, "below_conduction_band_eV": 0.6}]}, "structure": {"cell": {"a": 13.079, "b": 5.939, "c": 5.977, "beta": 116.97}, "sites": [["Cd", "4c", 0.1297, 0, 0.8697], ["Sn", "4c", 0.1256, 0.511, 0.3785], ["As", "2a", 0, 0.2561, 0], ["P", "2b", 0, 0.751, 0.5], ["P", "4c", 0.2505, 0.2596, 0.7409]], "relaxed_in": "r²SCAN+rVV10", "starting_structure": "a calculated one from the Open Quantum Materials Database"}, "ground_state": {"method": "r²SCAN+rVV10", "program": "our DFT code", "energy_above_hull_meV_per_atom": 2, "magnetic_order": "none"}, "notes_on_the_results": {"notes": ["VASP then ran HSE06 on three of the defect's structures and on the perfect cell, with the atoms held. Those are the states that were stable in r²SCAN or might become so, with any other spin that lay lowest in PBEsol but that neither of the two could hold, and the hybrid hasn't tested any other charge. The valence-band top is the perfect cell's highest level, moved by r²SCAN's step from its k-point to the true top, and the gap of 1.0 eV is HSE06's by our DFT code. These values leave out spin–orbit coupling, which narrows the ground state's gap by 0.02 eV.", "As the Fermi level rises through the gap, the defect's charge goes from 0 to −1. (0/−1) lies 0.37 eV above the valence-band top and 0.60 eV below the conduction-band bottom. No positive state was found to be stable in the gap (though the crossing (+1/0) lies only 0.20 eV inside the valence band).", "Counting from the valence-band top, the study from r²SCAN+rVV10's energies, in the same gap, has (+1/0) at 0.14 eV; (0/−1) at 0.67 eV.", "At a charge of 0, with one unpaired electron and 79% of the atoms' spin on one V, it has 3 P at 2.32 Å and 1 As at 2.40 Å, where Sn had 3 P at 2.52 Å and 1 As at 2.60 Å. At a charge of −1, with two unpaired electrons and 89% of the atoms' spin on one V, it has 3 P at 2.37 Å and 1 As at 2.45 Å, where Sn had 3 P at 2.52 Å and 1 As at 2.60 Å.", "The remaining notes are on the crystal's structure and ground state.", "At its size, the gap in r²SCAN+rVV10 is typically 20 to 40% too narrow, by our tests, and can be under half the real one."]}, "run_times": {"this_property": ["Our DFT code, r²SCAN single point, 2 runs (8 atoms): 12 s (48 k-points) and 27 s (200 k-points) on 4 vCPUs.", "Our DFT code, r²SCAN single point with band energies, 2 runs (8 atoms, 128 k-points): 17 s (bands at 5 k-points) and 34 s (bands at 194 k-points) on 4 vCPUs (Intel Xeon 6975P-C).", "Our DFT code, HSE06 single point (8 atoms, 75 k-points): 68 s on 16 vCPUs (AMD EPYC).", "Our DFT code, r²SCAN single point with band energies (8 atoms, 5×5×5 k-mesh, bands at 4 k-points): 10 s on 4 vCPUs (Intel Xeon 6975P-C).", "Our DFT code, r²SCAN DFPT Γ-point phonons, permittivity and Born charges with their ground state (8 atoms, 200 k-points, further k-points of its own for the field's response): 20 min on 4 vCPUs (Intel Xeon Platinum 8259CL).", "pydefect, finite-size charge corrections, 33 runs: 1 to 4 s each on 4 vCPUs, summing to 1.7 min.", "Its runs, timed or not, include those on the perfect crystal, and the semilocal search for the defect's structures."]}}